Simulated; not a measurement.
{"formula": "ZrAuGaAl", "space_group": "Pmmm", "property": "Mössbauer parameters", "of": {"nucleus": "197Au"}, "method": {"name": "r²SCAN", "program": "dft", "known_error": "Those of linear gold(I) were 11 to 38% too small, and those of square-planar gold(III) up to 1.9 mm/s off, most of all where the measured one is near zero."}, "notes": ["Spin–orbit coupling is left out, which can move the gradients at and beside Au. In our tests it moved some heavy elements' by next to nothing, and Bi's in Bi₂Se₃ by over half.", "The line was fitted to shifts from −1.47 to +2.45 mm/s, so one outside that range may be further off."], "values": {"sites": {"Au": {"isomer_shift_mm_per_s": null, "quadrupole_splitting_mm_per_s": 2.19, "Vzz_1e21_V_per_m2": 20.1, "asymmetry": 0.42, "Vzz_axis": "along a"}}}, "structure": {"cell": {"a": 3.978, "b": 4.084, "c": 4.288}, "sites": [["Zr", "1a", 0, 0, 0], ["Au", "1g", 0, 0.5, 0.5], ["Ga", "1f", 0.5, 0.5, 0], ["Al", "1d", 0.5, 0, 0.5]], "relaxed_in": "r²SCAN", "starting_structure": "a calculated one from the Alexandria database"}, "ground_state": {"method": "r²SCAN", "program": "dft", "energy_above_hull_meV_per_atom": 46, "magnetic_order": "none"}, "notes_on_the_results": {"notes": ["The parameters are for atoms at rest. Velocities are for the γ ray of 77.3 keV. The splitting has the sign of eQVzz, for the ground level's tabulated quadrupole moment Q of +547 mb (Stone, IAEA, INDC(NDS)-0833, 2021).", "At Au the isomer shift comes out as +3.78 mm/s.", "By Löwdin's projections in the DFT code, Au's d orbitals hold 9.54 electrons, and dxy + dx²−y² − (dxz + dyz)/2 − dz² is −0.04, with z along the axis of Vzz. These counts move charge from anions to cations, so they compare only between sites with like neighbours, and to about 0.03 electron. A positive imbalance makes Vzz more positive, but uneven p orbitals, which aren't counted, often outweigh it.", "The isomer shift is against a source in Pt, from the density at the nucleus by a straight line that is fitted to the measured shifts of 12 sites. It misses those by nearly a fifth of their range, so the shift isn't given as a value."]}, "run_times": {"this_property": ["r²SCAN single point with electric field gradients (4 atoms, 13,832 k-points): 3.0 min on 4 vCPUs (Intel Xeon).", "r²SCAN single point with electric field gradients on a coarser k-mesh as a check (4 atoms, 5,760 k-points): 64 s on 4 vCPUs (Intel Xeon).", "r²SCAN single point (4 atoms, 2,904 k-points): 22 s on 4 vCPUs (AMD EPYC).", "Together these used 18 vCPU-minutes."]}}